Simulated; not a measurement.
{"formula": "La4BiNSe2", "space_group": "Cmcm", "property": "plasma frequency and Fermi velocity", "method": {"name": "r²SCAN+rVV10", "program": "The DFT code and BoltzTraP2 26.3.1", "known_error": "In our tests on 28 metals, its plasma frequencies missed the measured ones by 13% in the median and were mostly too high, most of all in the magnets Fe and FeSn, at 1.7 and 2.6 times the measured."}, "notes": ["BoltzTraP2 interpolated the bands from 220 irreducible k-points. The sums over the Fermi surface are at 300 K, without spin–orbit coupling. The plasma frequency is Drude's, unscreened. All electrons are taken to have one mean free path λ, which isn't calculated. Correlations that make electrons heavier are left out."], "structure": {"cell": {"a": 4.302, "b": 14.391, "c": 15.008}, "sites": [["La", "4a", 0, 0, 0], ["La", "4c", 0, 0.4192, 0.25], ["La", "8f", 0, 0.266, 0.6295], ["Bi", "4c", 0, 0.0999, 0.25], ["N", "4c", 0, 0.8317, 0.25], ["Se", "8f", 0, 0.3646, 0.0552]], "relaxed_in": "r²SCAN+rVV10", "starting_structure": "a calculated one from the Alexandria database"}, "values": {"plasma_frequency_eV": 2.05, "rms_fermi_velocity_1e5_m_per_s": 2.91, "resistivity_times_mean_free_path_1e-16_ohm_m2": 35.7, "lowest_plasma_frequency_eV": 1.35, "highest_plasma_frequency_eV": 2.33, "resistivity_times_mean_free_path_along_best_axis_1e-16_ohm_m2": 27.8, "resistivity_times_mean_free_path_along_worst_axis_1e-16_ohm_m2": 75.1}, "ground_state": {"method": "r²SCAN+rVV10", "program": "dft", "energy_above_hull_meV_per_atom": 82, "magnetic_order": "none"}, "notes_on_the_results": {"notes": ["The plasma frequency is 2.33 eV along a, 2.31 along b and 1.35 along c, with a root mean square of 2.05. On their own k-mesh, these sums have 0.55 states per eV and atom at the Fermi level.", "The resistivity times λ is 27.8 × 10⁻¹⁶ Ω m² along b, 28.7 along a and 75.1 along c, with a harmonic mean of 35.7."]}, "run_times": {"this_property": ["r²SCAN+rVV10 single point with band energies, 5 runs (16 atoms, 96 k-points): from 14 s (bands at 48 k-points) to 86 s (bands at 320 k-points) on 16 vCPUs, summing to 3.8 min.", "BoltzTraP2, band interpolation and Boltzmann transport, 3 runs (16 atoms, 6 bands): from 2 s (48 irreducible k-points) to 2 s (220 irreducible k-points) on 4 vCPUs (AMD EPYC), summing to 6 s.", "Together these used 61 vCPU-minutes."]}}